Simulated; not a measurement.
{"formula": "ScMgPd14", "space_group": "P4/mmm", "property": "electric field gradients and quadrupole couplings", "method": {"name": "r²SCAN", "program": "our DFT code", "known_error": "In our tests on 74 crystals, 83 quadrupole couplings of various elements lay typically 10% from the measured ones, and within 25% four times in five, though small ones can be far off."}, "notes": ["The gradients are for atoms at rest. Vzz is the tensor's principal value of largest size. A coupling is the size of eQVzz/h, for the isotope's tabulated quadrupole moment Q (Stone, IAEA, INDC(NDS)-0833, 2021). A site's number counts its element's sites in the structure's order."], "caution": "Some of these results are doubtful; see the notes after them.", "values": {"sites": {"Sc": {"Vzz_1e21_V_per_m2": -0.38, "asymmetry": 0.0, "Vzz_axis": "along c", "isotope": "45Sc", "quadrupole_coupling_size_MHz": 2.04, "highest_NQR_line_MHz": 0.437}, "Mg": {"Vzz_1e21_V_per_m2": -0.03}, "Pd1": {"Vzz_1e21_V_per_m2": -2.96, "asymmetry": 0.0, "isotope": "105Pd", "quadrupole_coupling_size_MHz": 47.2, "highest_NQR_line_MHz": 14.2}, "Pd2": {"Vzz_1e21_V_per_m2": -3.71, "asymmetry": 0.0, "isotope": "105Pd", "quadrupole_coupling_size_MHz": 59.2, "highest_NQR_line_MHz": 17.8}, "Pd3": {"Vzz_1e21_V_per_m2": -0.45, "asymmetry": 0.36, "isotope": "105Pd", "quadrupole_coupling_size_MHz": 7.21, "highest_NQR_line_MHz": 2.11}, "Pd4": {"Vzz_1e21_V_per_m2": 5.67, "asymmetry": 0.7, "isotope": "105Pd", "quadrupole_coupling_size_MHz": 90.5, "highest_NQR_line_MHz": 25.2}, "Pd5": {"Vzz_1e21_V_per_m2": 1.87, "asymmetry": 0.39, "isotope": "105Pd", "quadrupole_coupling_size_MHz": 29.8, "highest_NQR_line_MHz": 8.7}}}, "structure": {"cell": {"a": 5.548, "c": 7.887}, "sites": [["Sc", "1a", 0, 0, 0], ["Mg", "1c", 0.5, 0.5, 0], ["Pd", "1b", 0, 0, 0.5], ["Pd", "1d", 0.5, 0.5, 0.5], ["Pd", "2e", 0, 0.5, 0.5], ["Pd", "2f", 0, 0.5, 0], ["Pd", "8r", 0.2498, 0.2498, 0.2493]], "relaxed_in": "r²SCAN", "starting_structure": "a calculated one from the Alexandria database"}, "ground_state": {"method": "r²SCAN", "program": "our DFT code", "energy_above_hull_meV_per_atom": 18, "magnetic_order": "none"}, "notes_on_the_results": {"notes": ["The gradient at Pd1, Pd2, Pd3, Pd4 and Pd5 is what is left of large parts that cancel. In our repeats of gradients over 0.3 × 10²¹ V/m² that passed our other checks, our DFT code's and VASP's sizes differed by over a quarter at 3 of 36 sites of Pd and 12 of 55 of Pt.", "At Mg, Pd1, Pd2, Pd3, Pd4 and Pd5, a coarser mesh of k-points may change the gradient by up to a quarter, or by 0.04 × 10²¹ V/m² where it is small.", "At Mg the asymmetry comes out as 0.00, and 25Mg's coupling and highest NQR line as 0.16 and 0.048 MHz. Only Vzz is given as a value, and it shows only that the gradient is near zero, since in a metal so small a one may be mostly the k-mesh's noise."]}, "run_times": {"this_property": ["Our DFT code, r²SCAN single point with electric field gradients (16 atoms, 768 k-points): 33 s on 16 vCPUs (Intel Xeon).", "Our DFT code, r²SCAN single point with electric field gradients (16 atoms, 392 k-points): 79 s on 4 vCPUs (Intel Xeon).", "Together these used 14 vCPU-minutes."]}}